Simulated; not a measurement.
{"title": "Br• breaking the Si–Si back bond of (*Si)₂SiBr₂, on Si(100)-(2×1), with one H on each dimer atom (after 1 HBr)", "sort": "a radical's attack on a back bond", "process": "chemical etching, by neutral molecules or atoms in a vacuum, with no ions, light or solvent", "equation": "(*Si)₂SiBr₂ + Br(g) → (*Si)SiBr₃ + *Si•", "notation": "A star marks an atom that is bound to the rest of the solid, a dot a dangling bond, and (g) one molecule or atom in the gas.", "surface": "Si(100)-(2×1), with one H on each dimer atom. On the reacting Si atom, Br took the place of H. The surface had already been through (*Si)₂(*SiH)SiBr + HBr(g) → (*Si)₂SiBr₂ + *SiH₂. Each earlier step gave the lowest such product that a search found, whatever its barrier.", "molecules": ["Br, bromine atom"], "series": [{"series": "A radical breaks one of a surface atom's bonds (the etchant: Br; the atom's end groups: Br₂; the atom's bonds to the solid: 2; the atom that the radical attacks: the reacting one; the earlier steps: 1 × HBr; the kind of bond: one to the solid)", "what_changes": "the surface and its site, and where an atom has unlike bonds the one that breaks", "here": "Si(100)-(2×1), with one H on each dimer atom; site 1; (*Si)₂SiBr₂; bond to *Si (a back bond)"}, {"series": "A radical breaks one of a surface atom's bonds (the etchant: Br; the surface: Si(100)-(2×1), with one H on each dimer atom; the site: 1; the atom's end groups at first: Br; the atom that the radical attacks: the reacting one; the kind of bond: one to the solid; the earlier steps' gas: HBr)", "what_changes": "the number of earlier steps on that atom, and where an atom has unlike bonds the one that breaks", "here": "1, (*Si)₂SiBr₂, bond to *Si (a back bond)"}, {"series": "A radical breaks one of a surface atom's bonds (the etchant: X; the surface: Si(100)-(2×1), with one H on each dimer atom; the site: 1; the bond: to *Si (a back bond); the atom's end groups: X₂; the atom's bonds to the solid: 2; the atom that the radical attacks: the reacting one; the earlier steps: 1 × HX)", "what_changes": "the halogen X", "here": "Br"}], "method": {"slab": "The slab was cut from the bulk crystal, with 7 atomic layers and an H-capped back. The lowest 2 layers and their H are held. For this record DFT relaxed all but the 32 held atoms of the slab's 82 (Si₅₆H₂₄Br₂), in a periodic cell of 10.87 by 10.87 Å at 90° (1.18 nm²) that is 27.5 Å high.", "dft": "Plane-wave PAW DFT, with a cutoff of 510 eV (around which the plane waves fade out), a 2×2 mesh of k-points shifted from Γ by 0.5 and 0.5 of a step, Gaussian smearing of 0.01 eV and a dipole correction. Each gas is one molecule in a box, at the same cutoff. Structures were converged on r²SCAN+rVV10's own forces, to 0.03 eV/Å unless a doubt says otherwise, by our optimiser, in which a learned potential only chooses the next point. Each energy is then a single point with a search for lower electronic states, magnetic ones included. The values in HSE06-D3(BJ), rev-vdW-DF2 and RPBE are such single points on r²SCAN+rVV10's structures, and not those methods' own minima or saddles. RPBE has no dispersion term, so can put a state that dispersion binds, as it does a large adsorbed molecule, far too high.", "search": "Paths were searched with the potential PET-MAD (PET-MAD-S 1.6, learned from r²SCAN without spin), with D3(BJ) added. From 2 choices of reacting atoms it relaxed 98 poses with the bonds half made, tried to climb from 4 of them to saddles, and drove the bonds from 10 other starts, and found 10 paths, repeats included. The lowest paths, if any, were then tried in DFT. Each saddle has a negative curvature in DFT, and was followed down on both sides. A lower path, or another reaction altogether, may exist. Beside those counts, a second search from 24 new starts, with another learned potential, offered DFT one further path. Paths that begin after some other reaction were refused. The lowest product was also sought by a second search, from new starts. Products with no other broken bond were also sought from every side of the bond. DFT's best path from those searches began with the radical already bound, with its top at -1.08 eV from the reactants apart in r²SCAN+rVV10. In a further try DFT led the etchant to the bond along 5 open lines, which PET-MAD had helped to choose. On a line, one of the etchant's atoms was held near points 0.2 Å apart while the rest relaxed roughly, and was then let go. Saddles were sought freely from the humps of any line that ended as asked. Of 5 starts, 5 gave the step's new bonds with no other change, and none took the etchant to another atom or bond. On 2 lines of the former, the saddle that was found led elsewhere. The path that is given came from that try.", "clusters": "A value “on a cluster” is the slab's in HSE06-D3(BJ), plus the named method's less HSE06-D3(BJ)'s on H12Br3Si6, which is cut from each structure around the reacting atoms, with H on its 11 cut bonds. A gas is its own cluster. Those runs are the DFT code's, all-electron and scalar-relativistic, with the functionals in x2c-TZVPPall with added diffuse functions, and with no counterpoise correction. CCSD(T) is on restricted Hartree–Fock orbitals, with a frozen core and frozen natural orbitals, in x2c-TZVPPall, and MP2 adds the step to x2c-QZVPPall with diffuse functions, without extrapolating. Whatever the cluster leaves out, such as most of a molecule's binding by dispersion, stays the hybrid's. As a test of the cut, the change from r²SCAN+rVV10 to HSE06-D3(BJ) in the reaction energy differs by 0.04 eV between cluster and slab, or 3% of that value.", "zero_point_terms": "They are harmonic, from the vibrations of 10 atoms at and around the reacting bonds, with all the others held.", "warnings": "The optimiser's points go through the program's interface for dynamics, which can warn of a trajectory's energy whenever the search jumps to an unrelated structure. A real change of electronic state at a given structure shows against its single point, and is then listed as a doubt."}, "known_errors": ["For five abstractions of H from silanes and germane by H or Br atoms in the gas, whose measured activation energies are 0.03 to 0.22 eV, r²SCAN+rVV10 and HSE06-D3(BJ) gave no barrier, and CCSD(T) on r²SCAN+rVV10's paths was 67% too low, so all missed our mark. The highest step of one atom's removal didn't predict the measured activation energies of eight whole etches of Si and SiO₂, and missed our mark. Three of those, all by halogens or their atoms, had a stage for which no path to a stable product was found, and the other five were off by 0.8 eV on average (about 80%).", "In a random 44 steps with a whole barrier, a harder search from another seed moved that by a mean 0.04 eV (3%), and lowered no highest saddle by over 0.05 eV, but in two it found only a barrier 0.3 or 0.5 eV (5 or 48%) higher. Of eight with a partial or stray path, it lowered one by 1.05 eV (75% of those barriers' mean). Of 11 with no barrier, it gave a saddle in one. ", "Energies are electronic ones, extrapolated to no smearing, with no zero-point, thermal or entropy terms and no spin–orbit coupling. They hold for this slab and coverage, and the slab's size wasn't varied for this case.", "A surface that earlier steps prepared may not be in its lowest form. ", "A radical's barrier depends on the side from which it comes, and even a harder search can miss the best side. "], "doubts": ["Semilocal DFT spreads an unpaired electron too widely, which usually lowers a radical's barriers, and can remove them.", "Spin–orbit coupling is left out. It lowers a free halogen atom more than a bound one, so energies from the gas are too low, slightly for Cl and most for I.", "This is the flat monohydride, whereas a wafer that was last cleaned in HF is rougher and richer in H.", "Some of these results are doubtful; see the notes after them."], "reacting_bonds": {"mechanism_searched": "The radical binds to the reacting Si atom, and the bond parts. An attack on the bond's other atom is another step.", "site_and_mechanism": "directly", "bonds_to_form": ["Si49–Br83"], "bonds_to_break": ["Si49–Si41"]}, "outcome": "One saddle was found on the path. The etchant is already bound at the path's start. DFT had led it there from the gas along one line, which rose by no more than 0.06 eV. A free etchant may well be drawn to another atom first.", "values": [{"quantity": "barrier", "definition": "The energy of the saddle less that of the path's start.", "eV": {"r²SCAN+rVV10": 0.04, "CCSD(T) on a cluster": null, "HSE06-D3(BJ)": -0.05, "rev-vdW-DF2": 0.05, "RPBE": 0.06, "ωB97M-V on a cluster": null}, "agreement": "The slab's 3 methods with dispersion disagree on the sign, and span 0.10 eV.", "zero_point_term_to_add_eV": {"r²SCAN+rVV10": 0.0}}, {"quantity": "saddle's energy from the gas", "definition": "The energy of the saddle less that of the reactants apart. It's negative where the saddle lies below the gas's level.", "eV": {"r²SCAN+rVV10": -1.07, "CCSD(T) on a cluster": null, "HSE06-D3(BJ)": -0.91, "rev-vdW-DF2": -1.21, "RPBE": -0.62, "ωB97M-V on a cluster": null}, "agreement": "The slab's 3 methods with dispersion agree on the sign, and span 0.30 eV, or 28% of r²SCAN+rVV10's value. RPBE, without dispersion, has the same sign as r²SCAN+rVV10.", "zero_point_term_to_add_eV": {"r²SCAN+rVV10": -0.01}}, {"quantity": "reverse barrier, for a part of the step", "definition": "The energy of the saddle less that of the path's end.", "eV": {"r²SCAN+rVV10": 0.3, "CCSD(T) on a cluster": null, "HSE06-D3(BJ)": 0.37, "rev-vdW-DF2": 0.1, "RPBE": 0.34, "ωB97M-V on a cluster": null}, "agreement": "The slab's 3 methods with dispersion span 0.27 eV, or 90% of r²SCAN+rVV10's value.", "zero_point_term_to_add_eV": {"r²SCAN+rVV10": -0.02}}, {"quantity": "largest rise", "definition": "Each method's own largest rise from one state to a later one, between the reactants and the products, among the states that it calculated. In r²SCAN+rVV10 it's from the path's start to the saddle.", "eV": {"r²SCAN+rVV10": 0.04, "CCSD(T) on a cluster": null, "HSE06-D3(BJ)": 0.0, "rev-vdW-DF2": 0.05, "RPBE": 0.06, "ωB97M-V on a cluster": null}, "agreement": "The slab's 3 methods with dispersion span 0.05 eV.", "zero_point_term_to_add_eV": {"r²SCAN+rVV10": 0.0}}, {"quantity": "reaction energy", "definition": "The energy of the path's end less that of the reactants apart. It's negative where the step releases energy. The product is the minimum in which this path ends, and may not be the lowest.", "eV": {"r²SCAN+rVV10": -1.37, "CCSD(T) on a cluster": -1.15, "HSE06-D3(BJ)": -1.29, "rev-vdW-DF2": -1.31, "RPBE": -0.96, "ωB97M-V on a cluster": -1.17}, "agreement": "The slab's 3 methods with dispersion agree on the sign, and span 0.08 eV, or 6% of r²SCAN+rVV10's value. RPBE, without dispersion, has the same sign as r²SCAN+rVV10.", "zero_point_term_to_add_eV": {"r²SCAN+rVV10": 0.01}}], "notes": ["A separate search over sites and conformers found no product of this equation alone that lies more than 0.05 eV below this path's.", "CCSD(T) on a cluster gave no energy for the path's start and the saddle. A closed shell or a doublet on the cluster can't stand for the slab's spin.", "HSE06-D3(BJ)'s values, and those on a cluster that build on them, are less sure, since the program warned of the saddle (dispersion reference change).", "In HSE06-D3(BJ) the atoms' moments differ much from r²SCAN+rVV10's in the saddle.", "ωB97M-V on a cluster gave no energy for the path's start and the saddle. A closed shell or a doublet on the cluster can't stand for the slab's spin."], "states": {"about": "All of these are r²SCAN+rVV10's, unless a key names another method. An atom's number is its place in the cell, and a bonded neighbour is any atom within about 1.3 times the sum of the covalent radii, which at a saddle can be a mere contact. Energies count from the surface before the step, with any arriving gas far away. An imaginary wavenumber is from DFT's curvature along a direction that the optimiser's model gave, so its size is a lower limit. Stiff vibrations are the harmonic ones above 1300 cm⁻¹, of the atoms around the reacting bonds alone. Bader's charges are left out where their basins were doubtful, and on a slab with covalent bonds between like atoms, where their signs can mislead. Löwdin's are on another scale, and are too positive by the electrons that their orbitals miss, as their mean shows. Atoms' moments are Hirshfeld's. A slab's gap and edges are those of the whole thin slab at its k-points, surface states and underside included, so they aren't the material's own. Those points omit Γ, so they can overstate even the slab's gap, and serve only to compare states. The dipole is the whole cell's, and is positive where its positive end is on top.", "in_order": [{"state": "the surface before the step", "is": "a minimum", "lengths_Å": {"Si49–Si41": 2.34}, "stiff_vibrations_per_cm": [2166], "bonded_neighbours_Å": {"Si41": "Si49 2.34, Si37 2.35, Si50 2.36, Si34 2.38", "Si49": "Br80 2.23, Br81 2.24, Si48 2.34, Si41 2.34"}, "loewdin_charges_e": {"Si41": -0.01, "Si49": 0.51, "mean of all atoms": 0.04}, "gap_eV": {"r²SCAN+rVV10": 1.72, "HSE06-D3(BJ)": 2.16}, "band_edges_from_the_vacuum_eV": {"r²SCAN+rVV10": {"highest_filled": -5.4, "lowest_empty": -3.68}, "HSE06-D3(BJ)": {"highest_filled": -5.65, "lowest_empty": -3.5}}, "dipole_e_Å": -0.07}, {"state": "the arriving gas", "is": "an atom of Br", "bonded_neighbours_Å": {"Br83": "none"}, "loewdin_charges_e": {"Br83": 0.01, "mean of all atoms": 0.01}, "moments_muB": {"molecule": 1.0, "Br83": 1.0}}, {"state": "the path's start", "is": "a minimum", "energy_eV": -1.11, "lengths_Å": {"Si49–Br83": 2.35, "Si49–Si41": 2.55}, "stiff_vibrations_per_cm": [2202], "bonded_neighbours_Å": {"Si41": "Si37 2.36, Si34 2.37, Si50 2.39, Si49 2.55", "Si49": "Br81 2.24, Br83 2.35, Br80 2.35, Si48 2.55, Si41 2.55", "Br83": "Si49 2.35"}, "loewdin_charges_e": {"Si41": 0.03, "Si49": 0.57, "Br83": -0.21, "mean of all atoms": 0.04}, "gap_eV": {"r²SCAN+rVV10": 0.0, "HSE06-D3(BJ)": 0.0}, "dipole_e_Å": -0.32}, {"state": "the saddle", "is": "a saddle", "energy_eV": -1.07, "lengths_Å": {"Si49–Br83": 2.32, "Si49–Si41": 2.74}, "angles_deg": {"Si41–Si49–Br83": 78}, "imaginary_wavenumber_per_cm": 28, "stiff_vibrations_per_cm": [2197], "bonded_neighbours_Å": {"Si41": "Si37 2.35, Si34 2.37, Si50 2.37, Si49 2.74", "Si49": "Br81 2.23, Br83 2.32, Br80 2.33, Si48 2.49, Si41 2.74", "Br83": "Si49 2.32"}, "loewdin_charges_e": {"Si41": 0.02, "Si49": 0.57, "Br83": -0.18, "mean of all atoms": 0.04}, "gap_eV": {"r²SCAN+rVV10": 0.0, "HSE06-D3(BJ)": 0.49}, "dipole_e_Å": -0.27}, {"state": "the path's end", "is": "a minimum", "energy_eV": -1.37, "lengths_Å": {"Si49–Br83": 2.23, "Si49–Si41": 3.98}, "stiff_vibrations_per_cm": [2166], "bonded_neighbours_Å": {"Si41": "Si37 2.32, Si50 2.33, Si34 2.34", "Si49": "Br80 2.23, Br83 2.23, Br81 2.24, Si48 2.40", "Br83": "Si49 2.23"}, "loewdin_charges_e": {"Si41": 0.0, "Si49": 0.67, "Br83": -0.12, "mean of all atoms": 0.04}, "moments_muB": {"cell": -1.0, "Si41": -0.51}, "gap_eV": {"r²SCAN+rVV10": 0.98, "HSE06-D3(BJ)": 1.3}, "dipole_e_Å": -0.11}]}, "structures": {"about": "Positions in Å of the reacting groups and the atoms that hold them, with the vacuum along +z. The minima and saddles are r²SCAN+rVV10's. The slab is periodic in its plane, so two bonded atoms may be printed a cell apart.", "the path's start": "Si34 2.71 8.17 12.48; Si37 5.36 5.38 12.34; Si41 4.07 6.74 13.78; Si48 1.42 4.08 13.78; Si49 2.43 5.72 15.45; Si50 5.95 7.63 14.95; Br80 0.32 5.49 16.48; Br81 3.72 4.44 16.76; Br83 2.66 7.83 16.47", "the saddle": "Si34 2.70 8.17 12.47; Si37 5.37 5.37 12.32; Si41 4.10 6.74 13.75; Si48 1.40 4.08 13.77; Si49 2.31 5.63 15.50; Si50 5.95 7.63 14.94; Br80 0.25 5.43 16.57; Br81 3.66 4.38 16.76; Br83 2.62 7.74 16.41", "the path's end": "Si34 2.70 8.16 12.44; Si37 5.43 5.39 12.23; Si41 4.17 6.77 13.61; Si48 1.34 3.99 13.89; Si49 1.71 4.87 16.09; Si50 5.90 7.66 14.89; Br80 -0.37 5.20 16.84; Br81 2.56 3.40 17.54; Br83 2.71 6.81 16.56"}, "notes_on_the_results": {"doubts": ["A lower electronic state turned up at the path's end, and was relaxed there. The path itself was followed in a higher one.", "One of the potential's lowest adsorbed complexes reacted as DFT relaxed it, by this step or another, so there may be a way with no barrier.", "In the path's start and the saddle the total moment doesn't fit the number of electrons, since levels are partly filled over the k-points. That is no true spin state of one reacting site.", "The single point of the saddle has a force of 0.26 eV/Å, where the run that made its structure had 0.02."]}, "run_times": ["r²SCAN+rVV10 relaxation, with the learned potential PET-MAD choosing the steps, 13 runs (80 to 83 atoms): 33 to 794 s each on 16 vCPUs (AMD EPYC, Intel Xeon).", "r²SCAN+rVV10 single point, with a search for lower electronic states, 19 runs (80 to 83 atoms): 41 to 339 s each on 16 vCPUs (AMD EPYC, AMD EPYC 9755, Intel Xeon, Intel Xeon 6975P-C).", "search for the lowest product with the learned potential PET-MAD and D3(BJ), 2 runs (82 to 83 atoms): 154 to 200 s each on 16 vCPUs (AMD EPYC).", "r²SCAN+rVV10 relaxation of a molecule in the DFT code, with the learned potential PET-MAD choosing the steps, 2 runs (1 to 2 atoms): 11 to 67 s each on 8 vCPUs (AMD EPYC).", "r²SCAN+rVV10 single point of a molecule in the DFT code, with a search for lower electronic states, 2 runs (1 to 2 atoms): 13 to 63 s each on 8 vCPUs (AMD EPYC).", "relaxations with the learned potential PET-MAD and D3(BJ) (82 atoms): 127 s on 8 vCPUs (AMD EPYC).", "search for the step's paths with the learned potential PET-MAD and D3(BJ) (83 atoms): 1,122 s on 16 vCPUs (Intel Xeon).", "starts for a second search with the learned potential PET-MAD and D3(BJ) (83 atoms): 182 s on 8 vCPUs (AMD EPYC).", "searches for saddles and their ends with a learned potential, and not DFT (83 atoms): 300 s on one shared H100.", "single points on a second search's paths with the learned potential PET-MAD and D3(BJ) (83 atoms): 46 s on 4 vCPUs (AMD EPYC).", "r²SCAN+rVV10 search for saddles and their ends in the DFT code, with the learned potential PET-MAD choosing the steps, 2 runs (83 atoms): 1,802 to 1,827 s each on 16 vCPUs (AMD EPYC, Intel Xeon).", "first guesses at the step's saddles with the learned potential PET-MAD and D3(BJ) (83 atoms): 246 s on 16 vCPUs (AMD EPYC).", "relaxations with a learned potential, and not DFT (83 atoms): 22 s on one shared H100.", "checks of the proposed structures with the learned potential PET-MAD and D3(BJ) (83 atoms): 16 s on 8 vCPUs (AMD EPYC).", "rev-vdW-DF2 single point of a molecule in the DFT code, with a search for lower electronic states (1 atoms): 55 s on 8 vCPUs (AMD EPYC).", "RPBE single point of a molecule in the DFT code, with a search for lower electronic states (1 atoms): 26 s on 8 vCPUs (AMD EPYC).", "HSE06-D3(BJ) single point of a molecule in the DFT code, with a search for lower electronic states (1 atoms): 24 s on 8 vCPUs (AMD EPYC).", "rev-vdW-DF2 single point, with a search for lower electronic states (82 atoms): 40 s on 16 vCPUs (AMD EPYC).", "RPBE single point, with a search for lower electronic states (82 atoms): 119 s on 16 vCPUs (Intel Xeon).", "HSE06-D3(BJ) single point, with a search for lower electronic states (82 atoms): 14 s on one H100.", "rev-vdW-DF2 single points on 3 structures in the DFT code, with a search for lower electronic states, 2 runs (83 atoms): 163 to 332 s each on 16 vCPUs (AMD EPYC, Intel Xeon).", "RPBE single points on 3 structures in the DFT code, with a search for lower electronic states, 2 runs (83 atoms): 227 to 278 s each on 16 vCPUs (AMD EPYC, Intel Xeon).", "HSE06-D3(BJ) single points on 3 structures in the DFT code, with a search for lower electronic states, 2 runs (83 atoms): 55 to 67 s each on one H100.", "r²SCAN+rVV10 force constants by finite differences in the DFT code, 8 runs (82 to 83 atoms): 545 to 2,467 s each on 16 vCPUs (AMD EPYC, Intel Xeon).", "r²SCAN+rVV10 force constants by finite differences in the DFT code (1 atoms): 67 s on 8 vCPUs (AMD EPYC).", "search for open lines to the bond with the learned potential PET-MAD and D3(BJ) (83 atoms): 610 s on 16 vCPUs (AMD EPYC).", "r²SCAN+rVV10 search for a direct attack in the DFT code, with the learned potential PET-MAD choosing the steps, 5 runs (83 atoms): 1,438 to 4,547 s each on 16 vCPUs (AMD EPYC, Intel Xeon).", "search for an intact product with the learned potential PET-MAD and D3(BJ) (83 atoms): 318 s on 16 vCPUs (AMD EPYC).", "single points of a molecule or a capped cluster in HSE06-D3(BJ), ωB97M-V, r²SCAN+rVV10, in a triple-zeta basis, in the DFT code, 3 runs (1 to 21 atoms): 3 to 86 s each on 8 vCPUs (AMD EPYC, Intel Xeon).", "CCSD(T) of a molecule or a capped cluster in a triple-zeta basis, with MP2 in a quadruple-zeta one, in the DFT code, 2 runs (20 to 21 atoms): 114 to 394 s each on 32 vCPUs (AMD EPYC, Intel Xeon).", "CCSD(T) of a molecule or a capped cluster in a triple-zeta basis, with MP2 in a quadruple-zeta one, in the DFT code (1 atoms): 4 s on 8 vCPUs (AMD EPYC)."]}